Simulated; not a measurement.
{"formula": "TlCl", "space_group": "Fm-3m", "property": "infrared spectrum", "method": {"name": "r²SCAN+rVV10, from the harmonic vibrations at Γ and the Born charges, with the response to a field in r²SCAN", "program": "dft", "known_error": "In our tests of r²SCAN on 200 measured infrared and Raman lines of 41 crystals, half of the frequencies were within 1.6% and nine in ten within 7%, soft ones worst, but no intensity was compared with a measurement."}, "notes": ["By symmetry, the optical modes are T1u, seen in infrared spectra alone.", "The lines are at their harmonic, transverse frequencies. Stability away from Γ wasn't calculated. Intensities are areas, averaged over directions and for a mole of the formula as it's written. A relative one has the largest as 100. Only the main shares of the kinetic energy are given.", "The values leave out spin–orbit coupling.", "The remaining notes are on the crystal's structure and ground state.", "A real form can lie above another if it is made at high pressure or temperature. DFT can also misrank two forms, as r²SCAN puts rutile above anatase, and hcp Co above bcc.", "Without spin–orbit coupling, the gap in r²SCAN+rVV10 of a halide of Tl or Pb is typically about 10% too narrow.", "With spin–orbit coupling a gap in r²SCAN+rVV10 is usually too narrow, so it needn't be nearer the real one than the gap without."], "values": {"infrared_active_lines": 1, "strongest_line_cm-1": 85, "its_intensity_km_per_mol": 334, "total_intensity_km_per_mol": 334, "highest_polar_longitudinal_frequency_cm-1": 168, "lines": [{"frequency_cm-1": 85, "symmetry": "T1u", "relative_intensity": 100, "raman_active": false, "kinetic_energy": "Cl 85%"}]}, "measured": ["Measured on TlCl (Pm-3m): zone-centre LO phonon 158 cm⁻¹ (infrared reflectivity oscillator fit)."], "structure": {"cell": {"a": 6.363}, "sites": [["Tl", "4a", 0, 0, 0], ["Cl", "4b", 0.5, 0.5, 0.5]], "relaxed_in": "r²SCAN+rVV10", "starting_structure": "a calculated one from the Materials Project"}, "ground_state": {"method": "r²SCAN+rVV10", "program": "dft", "energy_above_hull_meV_per_atom": 39, "magnetic_order": "none"}, "notes_on_the_results": {"notes": ["The Born charges, as means over directions and each element's atoms, are 1.86 for Tl and −1.86 for Cl. A flat surface's strongest phonon polariton, at which the permittivity is −1, lies at 155 cm⁻¹.", "The remaining notes are on the crystal's structure and ground state.", "The crystal lies 39 meV per atom above another structure of this formula, a measured one (COD 9008794) in space group Pm-3m."]}, "run_times": {"this_property": ["r²SCAN+rVV10 finite-difference Γ-point phonons with their ground state (2 atoms, 6×6×6 k-mesh): 10 s on 4 vCPUs (Intel Xeon).", "r²SCAN DFPT permittivity and Born charges with their ground state (2 atoms, 6×6×6 k-mesh, further k-points of its own for the field's response): 12 s on 4 vCPUs (AMD EPYC).", "Together these used 88 vCPU-seconds."]}}